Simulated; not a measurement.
{"formula": "K2Mg3Cl8", "space_group": "C2/m", "property": "spin–orbit splittings at the band edges", "method": {"name": "r²SCAN with spin–orbit coupling", "program": "dft", "known_error": "In our tests on 11 semiconductors with no atom heavier than tellurium, r²SCAN's split-off energies were typically 5% under the measured ones (in Carrier and Wei, arXiv:cond-mat/0403409), while its gaps are usually too narrow, and its spin splittings have had only one test against measurement (Sakano et al., arXiv:1205.3005)."}, "notes": ["The bands, and so the gap, were made self-consistent with spin–orbit coupling, with no atom moved.", "The crystal has an inversion, which with time reversal keeps every level twofold, so no band's spins are split.", "Coordinates of k are in the reciprocal axes of the conventional cell.", "The remaining notes are on the crystal's structure and ground state.", "The gap of a halide in r²SCAN+rVV10 is typically 25 to 35% too narrow, by our tests."], "structure": {"cell": {"a": 14.832, "b": 7.453, "c": 6.423, "beta": 107.76}, "sites": [["K", "4i", 0.2633, 0, 0.8323], ["Mg", "2a", 0, 0, 0], ["Mg", "4h", 0, 0.2611, 0.5], ["Cl", "4i", 0.0972, 0, 0.3998], ["Cl", "4i", 0.3939, 0, 0.5506], ["Cl", "8j", 0.0963, 0.2321, 0.8908]], "relaxed_in": "r²SCAN+rVV10", "starting_structure": "a calculated one from the Open Quantum Materials Database"}, "values": {"r²SCAN_gap_without_the_coupling_eV": 5.84, "r²SCAN_gap_with_the_coupling_eV": 5.84, "valence_top_at": "near k = (0.33, 0.5, −0.33)", "conduction_bottom_at": "Γ", "valence_spin_splitting_meV": 0, "valence_spin_splitting_coefficient_α_eV_Å": 0, "conduction_spin_splitting_meV": 0, "conduction_spin_splitting_coefficient_α_eV_Å": 0}, "ground_state": {"method": "r²SCAN+rVV10", "program": "dft", "energy_above_hull_meV_per_atom": 23, "magnetic_order": "none"}, "notes_on_the_results": {"notes": ["Without the coupling, neither edge is a threefold level that lies clear of the other bands, so no split-off energy is given."]}, "run_times": {"this_property": ["r²SCAN single point, 2 runs (13 atoms): 8 s (30 k-points) and 14 s (120 k-points) on 4 vCPUs (AMD EPYC).", "r²SCAN single point with band energies (13 atoms, 30 k-points, bands at 68 k-points): 8 s on 16 vCPUs (AMD EPYC).", "r²SCAN single point with band energies, 2 runs (13 atoms, 30 k-points): 12 s (bands at 15 k-points) and 17 s (bands at 35 k-points) on 4 vCPUs (AMD EPYC).", "r²SCAN+SOC single point with band energies (13 atoms, 30 k-points, with a search for the band edges over many further k-points): 13 s on 16 vCPUs (AMD EPYC).", "Together these used 9.0 vCPU-minutes."]}}